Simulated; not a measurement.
{"formula": "K2AgTaSe4", "space_group": "Fddd", "property": "Bader charges", "method": {"name": "r²SCAN+rVV10, with Bader's analysis of the density", "program": "our DFT code", "known_error": "In our tests on over 100 crystals, our DFT code's and VASP's mean charges of an element differed by 0.01 e in the median, and by about 0.3 e at most, in perchlorates, where our DFT code's match a calculation with all the electrons."}, "notes": ["A Bader charge is not an oxidation state: in a salt it's usually smaller, and in an alloy it also counts how the atoms share the space.", "Our own script averages the atoms' charges, and gives any maximum of the density on a bond between two like atoms of a non-metal or metalloid to those atoms.", "The values leave out spin–orbit coupling.", "The remaining notes are on the crystal's structure and ground state.", "r²SCAN+rVV10 puts Cu's and Ag's filled d levels too high, so such a compound's gap is typically 0.6 to 1.1 eV too narrow, and can close."], "structure": {"origin_choice": 2, "cell": {"a": 6.064, "b": 13.464, "c": 23.334}, "sites": [["K", "16g", 0.125, 0.125, 0.4429], ["Ag", "8a", 0.125, 0.125, 0.125], ["Ta", "8b", 0.125, 0.125, 0.625], ["Se", "32h", 0.0932, 0.2679, 0.9354]], "relaxed_in": "r²SCAN+rVV10", "starting_structure": "a calculated one, made by putting other elements into a structure from the Materials Project or the Crystallography Open Database and relaxing it with the learned potential PET-OMat"}, "values": {"mean_charges_e": {"K": 0.84, "Ag": 0.21, "Ta": 1.76, "Se": -0.91}, "mean_basin_volumes_Å3": {"K": 22.7, "Ag": 23.1, "Ta": 15.6, "Se": 38.5}}, "ground_state": {"method": "r²SCAN+rVV10", "program": "our DFT code", "energy_above_hull_meV_per_atom": 0, "magnetic_order": "none"}, "run_times": {"this_property": ["Our DFT code, r²SCAN+rVV10 single point with Bader charges (16 atoms, 96 k-points): 18 s on 16 vCPUs (Intel Xeon)."]}}